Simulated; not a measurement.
{"material": "amorphous Sc₀.₉Mg₀.₁O₁.₄₅ on GaN", "family": "amorphous insulators on GaN and silicon carbide", "design": {"channel": "GaN", "host": "Sc", "guest": "Mg", "share": 0.1, "nitrogen": 0}, "what": "one cell of amorphous Sc₀.₉Mg₀.₁O₁.₄₅", "formula": "Mg4Sc40O64", "method": "Quenched from the melt with the learned potential PET-MAD, which also gave the vibrations, and relaxed with its cell in r²SCAN (our DFT code). The gap with vibrations is from one snapshot, so its difference from the gap at rest is noisy. A gap is at Γ. It passes over one filled level for every 20 anions, and up to as many empty ones that are spread over fewer than ten atoms. Our DFT code is version 0.2.0, and VASP is version 6.6.1, in our patched build r10. PET-MAD gives forces in two ways, as the gradient of its energy and by a quicker direct prediction, which needn't agree with it. This cell was quenched with the gradient, and the glasses in the method's own check against measurements with the direct forces. The optical permittivity is from r²SCAN in VASP.", "check_against_measurements": {"summary": "Barriers for holes were compared with 18 photoemission values from three groups, mostly of simple oxides on GaN. A change of insulator within one group's values was 0.63 eV off, against 1.03 eV for predicting no change, but among the metal oxides alone it was hardly better than predicting no change. Barriers for electrons failed the same check (1.6 eV off, no better than no change), and oxynitrides, the interface's own dipole and the other properties are unchecked.", "properties": {"barrier for holes": {"bar": "missed, with an error in a change of 0.63 eV, where 0.5 was allowed and predicting no change gives 1.03", "least_change_taken_as_resolved": "0.65 eV"}}, "failed": {"barrier for electrons": "an error in a change of 1.63 eV, against a bar of 0.50 and 1.60 for predicting no change"}}, "known_limit": "Against 12 measured cases on GaN and SiC, ten of this method's conduction edges were within about 0.8 eV, as often high as low. MgO's was about 3 eV too low, and that of an oxide of Al and Ti 1.5 eV too high. So a change in the barrier for electrons between insulators was no better than predicting none.", "caveats": ["By our own rule, a cell is partly crystallised if its cations' strongest Bragg peak is over half a perfect crystal's. Glassy ones have 0.15 to 0.4 of it, and some lie between.", "The hybrid's gaps of these glasses can miss those of real films by about 2 eV either way. Silica's is 9.9 eV against a measured 8.9 (Afanas'ev and Stesmans, 2000), and MgO's barriers on GaN are 2.3 eV for holes and 0.1 for electrons, against a measured 1.2 and 2.8 (Supardan and colleagues, 2019)."], "quench_ps": 14.1, "partly_crystallised": false, "density_g_cm3": 3.691, "optical_permittivity_zz": 4.169, "gap_ev": {"r2scan": 4.255, "hse06": 5.426, "dielectric_dependent_pbe0": 6.086, "dielectric_dependent_pbe0_with_vibrations": 5.932}, "cations": {"Mg": {"anions_around": 5.25, "median_bond_angstrom": 2.052}, "Sc": {"anions_around": 5.925, "median_bond_angstrom": 2.12}}, "largest_force_left_ev_angstrom": 0.028, "structure_from_learned_potential": {"lattice_angstrom": [[10.942, 0.0, 0.0], [0.0, 10.942, 0.0], [0.0, 0.0, 10.942]], "sites_fractional": [["O", 0.7117, 0.2662, 0.9264], ["Sc", 0.0635, 0.0901, 0.4168], ["O", 0.2974, 0.8838, 0.2741], ["O", 0.6632, 0.0359, 0.5424], ["Sc", 0.6697, 0.0935, 0.3566], ["Sc", 0.904, 0.0976, 0.1819], ["O", 0.0773, 0.9197, 0.0043], ["O", 0.0398, 0.2339, 0.5195], ["Sc", 0.0288, 0.2947, 0.6971], ["O", 0.9435, 0.9774, 0.5416], ["O", 0.5794, 0.2716, 0.2475], ["Sc", 0.4536, 0.5804, 0.4339], ["Sc", 0.5314, 0.0722, 0.6741], ["O", 0.7017, 0.8081, 0.6557], ["O", 0.9122, 0.1418, 0.9982], ["O", 0.8648, 0.0862, 0.3664], ["Sc", 0.4935, 0.1262, 0.14], ["Sc", 0.6775, 0.8847, 0.1464], ["O", 0.1127, 0.147, 0.7814], ["O", 0.5801, 0.2482, 0.6879], ["O", 0.2485, 0.1822, 0.373], ["O", 0.8484, 0.2898, 0.6651], ["O", 0.1814, 0.9855, 0.5198], ["O", 0.9824, 0.8773, 0.7791], ["O", 0.8274, 0.0593, 0.7753], ["Sc", 0.3964, 0.3386, 0.6494], ["Sc", 0.6965, 0.3831, 0.595], ["O", 0.5989, 0.9794, 0.8378], ["O", 0.4667, 0.7183, 0.8049], ["O", 0.7023, 0.0778, 0.1441], ["O", 0.7488, 0.6757, 0.855], ["O", 0.0055, 0.6847, 0.9302], ["O", 0.2282, 0.8798, 0.7381], ["Sc", 0.5684, 0.3391, 0.8522], ["Sc", 0.6932, 0.6112, 0.0221], ["Sc", 0.6298, 0.6455, 0.6991], ["Sc", 0.0615, 0.8535, 0.6098], ["O", 0.3836, 0.1684, 0.568], ["O", 0.7809, 0.7282, 0.44], ["O", 0.3041, 0.8226, 0.014], ["Sc", 0.7021, 0.6296, 0.3077], ["O", 0.2616, 0.672, 0.5666], ["Sc", 0.4782, 0.8649, 0.9369], ["Sc", 0.5103, 0.4098, 0.1215], ["O", 0.2036, 0.3684, 0.6461], ["O", 0.5304, 0.6978, 0.3026], ["O", 0.8661, 0.2971, 0.199], ["O", 0.0936, 0.5838, 0.1427], ["Sc", 0.9659, 0.4602, 0.2082], ["Mg", 0.1988, 0.2326, 0.1963], ["O", 0.9146, 0.9076, 0.2094], ["Sc", 0.3392, 0.0033, 0.4184], ["Sc", 0.915, 0.6131, 0.4996], ["Sc", 0.3985, 0.736, 0.183], ["O", 0.4806, 0.2608, 0.0082], ["O", 0.7993, 0.9039, 0.9839], ["Sc", 0.8719, 0.8816, 0.3852], ["Sc", 0.2437, 0.4887, 0.188], ["O", 0.9083, 0.4749, 0.0188], ["Sc", 0.8236, 0.1253, 0.5803], ["O", 0.0865, 0.0878, 0.2239], ["O", 0.1159, 0.3756, 0.2778], ["Sc", 0.2544, 0.0637, 0.6839], ["Sc", 0.4236, 0.2627, 0.3742], ["O", 0.0222, 0.7676, 0.437], ["O", 0.6663, 0.4938, 0.1726], ["O", 0.6815, 0.9094, 0.3312], ["Sc", 0.9293, 0.7992, 0.064], ["Sc", 0.7834, 0.8745, 0.7919], ["O", 0.5628, 0.7426, 0.0474], ["O", 0.3608, 0.3454, 0.2219], ["Mg", 0.623, 0.8441, 0.499], ["O", 0.3801, 0.5614, 0.082], ["O", 0.5683, 0.4938, 0.9502], ["O", 0.6187, 0.4861, 0.4224], ["Sc", 0.3983, 0.5657, 0.8967], ["Sc", 0.9012, 0.5955, 0.789], ["Sc", 0.3748, 0.7796, 0.6526], ["Mg", 0.1696, 0.6703, 0.4099], ["Sc", 0.9937, 0.0371, 0.8713], ["Sc", 0.0856, 0.5116, 0.9645], ["O", 0.2233, 0.6114, 0.843], ["O", 0.4791, 0.0847, 0.3294], ["O", 0.026, 0.457, 0.789], ["Sc", 0.2138, 0.9629, 0.1279], ["Sc", 0.1566, 0.5511, 0.6672], ["O", 0.7842, 0.7123, 0.1521], ["O", 0.3742, 0.1164, 0.8066], ["Sc", 0.3069, 0.2399, 0.9351], ["O", 0.0852, 0.5189, 0.4868], ["O", 0.5079, 0.955, 0.0937], ["O", 0.1877, 0.3618, 0.0284], ["O", 0.857, 0.511, 0.3453], ["Mg", 0.8507, 0.311, 0.0183], ["Sc", 0.7294, 0.0887, 0.9397], ["O", 0.4303, 0.9348, 0.573], ["O", 0.2996, 0.1186, 0.087], ["O", 0.7179, 0.2555, 0.4585], ["Sc", 0.1552, 0.7906, 0.887], ["O", 0.0092, 0.671, 0.6616], ["O", 0.305, 0.6166, 0.3094], ["Sc", 0.7266, 0.3656, 0.3092], ["Sc", 0.169, 0.3545, 0.4565], ["O", 0.7923, 0.5456, 0.6384], ["O", 0.5518, 0.4713, 0.6896], ["O", 0.5148, 0.6989, 0.556], ["O", 0.3692, 0.4096, 0.4764], ["O", 0.3746, 0.385, 0.8321]]}, "structure_after_r2scan": {"lattice_angstrom": [[10.978, 0.078, -0.045], [0.078, 10.94, 0.118], [-0.045, 0.118, 10.937]], "sites_fractional": [["O", 0.7003, 0.2577, 0.9353], ["Sc", 0.07, 0.0885, 0.4233], ["O", 0.2993, 0.8865, 0.2812], ["O", 0.6755, 0.0302, 0.5372], ["Sc", 0.6699, 0.0918, 0.3502], ["Sc", 0.9035, 0.1004, 0.1829], ["O", 0.075, 0.9145, 0.0136], ["O", 0.0409, 0.2298, 0.5258], ["Sc", 0.0285, 0.2959, 0.7028], ["O", 0.9523, 0.9704, 0.5363], ["O", 0.5785, 0.2723, 0.2449], ["Sc", 0.4592, 0.5633, 0.432], ["Sc", 0.5379, 0.065, 0.6512], ["O", 0.6865, 0.7915, 0.645], ["O", 0.903, 0.1385, 0.9969], ["O", 0.8673, 0.0853, 0.3668], ["Sc", 0.486, 0.1312, 0.132], ["Sc", 0.6884, 0.8881, 0.1433], ["O", 0.1031, 0.1594, 0.8092], ["O", 0.584, 0.235, 0.6961], ["O", 0.2442, 0.185, 0.3779], ["O", 0.8497, 0.2777, 0.6715], ["O", 0.194, 0.9863, 0.5389], ["O", 0.0907, 0.9144, 0.7656], ["O", 0.8371, 0.0302, 0.7656], ["Sc", 0.3898, 0.3159, 0.6548], ["Sc", 0.6984, 0.3705, 0.599], ["O", 0.5946, 0.9702, 0.8142], ["O", 0.4758, 0.7071, 0.8111], ["O", 0.7129, 0.0803, 0.1539], ["O", 0.7394, 0.6753, 0.855], ["O", 0.0028, 0.7002, 0.9159], ["O", 0.323, 0.8988, 0.7938], ["Sc", 0.5623, 0.3374, 0.852], ["Sc", 0.6775, 0.6205, 0.0231], ["Sc", 0.6238, 0.6292, 0.7016], ["Sc", 0.0695, 0.8409, 0.5942], ["O", 0.4134, 0.1616, 0.5413], ["O", 0.7796, 0.7247, 0.4365], ["O", 0.3093, 0.8294, 0.0344], ["Sc", 0.703, 0.6269, 0.3053], ["O", 0.2276, 0.714, 0.5859], ["Sc", 0.466, 0.8695, 0.9263], ["Sc", 0.5067, 0.4107, 0.122], ["O", 0.1998, 0.3684, 0.6478], ["O", 0.5317, 0.6982, 0.3166], ["O", 0.867, 0.3008, 0.1933], ["O", 0.0849, 0.5937, 0.1372], ["Sc", 0.9613, 0.4628, 0.2023], ["Mg", 0.1981, 0.2354, 0.2017], ["O", 0.9002, 0.9075, 0.2035], ["Sc", 0.347, 0.0056, 0.4247], ["Sc", 0.9103, 0.6099, 0.5002], ["Sc", 0.3978, 0.736, 0.1919], ["O", 0.4659, 0.2698, 0.0068], ["O", 0.8008, 0.8993, 0.9762], ["Sc", 0.8696, 0.8816, 0.3829], ["Sc", 0.2396, 0.494, 0.1882], ["O", 0.9061, 0.4772, 0.0053], ["Sc", 0.8316, 0.118, 0.5754], ["O", 0.087, 0.0859, 0.23], ["O", 0.1126, 0.3828, 0.2785], ["Sc", 0.2277, 0.045, 0.7176], ["Sc", 0.425, 0.2595, 0.3745], ["O", 0.0185, 0.7643, 0.4251], ["O", 0.6618, 0.4966, 0.1727], ["O", 0.6787, 0.9074, 0.3266], ["Sc", 0.933, 0.7903, 0.065], ["Sc", 0.7457, 0.8695, 0.7867], ["O", 0.5565, 0.7582, 0.0631], ["O", 0.3562, 0.3492, 0.2229], ["Mg", 0.6111, 0.8257, 0.4835], ["O", 0.3804, 0.5663, 0.0879], ["O", 0.5654, 0.4936, 0.951], ["O", 0.6235, 0.4792, 0.4217], ["Sc", 0.3938, 0.5649, 0.9004], ["Sc", 0.8928, 0.595, 0.7917], ["Sc", 0.3824, 0.7816, 0.6559], ["Mg", 0.1702, 0.6723, 0.4137], ["Sc", 0.9848, 0.0309, 0.8765], ["Sc", 0.0822, 0.5233, 0.9616], ["O", 0.2211, 0.6212, 0.8459], ["O", 0.4768, 0.0814, 0.315], ["O", 0.0274, 0.4635, 0.7861], ["Sc", 0.2086, 0.9661, 0.1376], ["Sc", 0.15, 0.5558, 0.6723], ["O", 0.7846, 0.7074, 0.1492], ["O", 0.3512, 0.1619, 0.7782], ["Sc", 0.2932, 0.2543, 0.9303], ["O", 0.0888, 0.5246, 0.494], ["O", 0.5464, 0.9934, 0.0382], ["O", 0.1848, 0.3762, 0.0291], ["O", 0.8577, 0.5076, 0.3443], ["Mg", 0.8451, 0.3112, 0.0123], ["Sc", 0.7147, 0.0796, 0.9483], ["O", 0.4526, 0.9153, 0.5497], ["O", 0.2944, 0.1207, 0.0849], ["O", 0.7202, 0.2507, 0.4574], ["Sc", 0.1722, 0.8021, 0.8953], ["O", 0.9915, 0.6802, 0.6622], ["O", 0.3031, 0.6143, 0.3155], ["Sc", 0.7275, 0.3628, 0.308], ["Sc", 0.1682, 0.3546, 0.4604], ["O", 0.7921, 0.5357, 0.641], ["O", 0.558, 0.4559, 0.6915], ["O", 0.4951, 0.6709, 0.5651], ["O", 0.3657, 0.402, 0.4803], ["O", 0.3697, 0.3969, 0.8289]]}, "run_times": ["r²SCAN and HSE06 on the channel's crystal in our DFT code (4 atoms): 11 s on 16 vCPUs (Intel Xeon).", "melt and quench of the insulator on the channel with PET-MAD, 10 runs (292 atoms): 601 to 1,664 s each on 16 vCPUs (AMD EPYC, Intel Xeon).", "r²SCAN relaxation of the stack in our DFT code, 10 runs (382 atoms): 345 to 812 s each on 16 vCPUs (AMD EPYC, Intel Xeon).", "melt, quench and vibrations of the glass with PET-MAD, on its energy's gradient, 6 runs (108 atoms): 1,767 to 1,915 s each on 4 vCPUs (Intel Xeon).", "r²SCAN relaxation of the glass in our DFT code, 6 runs (108 atoms): 91 to 303 s each on 16 vCPUs (AMD EPYC, Intel Xeon).", "levels of the glass in our DFT code, once with HSE06 and twice with dielectric-dependent PBE0, 6 runs (108 atoms): 228 to 357 s each on 16 vCPUs (AMD EPYC)."]}